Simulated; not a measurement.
{"formula": "GdFeSi", "space_group": "P4/nmm", "property": "magnetic moments under pressure", "method": {"name": "r²SCAN, from cells of slightly less and more volume with the shape and atoms relaxed, at 0 K", "program": "dft", "known_error": "In our tests of r²SCAN on three strongly magnetic metals, the net moment's fall with pressure was within 12% of the measured one in two of them, but three times too small in YFe₂, and in 29 crystals whose d ln m/d ln V was 1 or more, another meta-GGA found no magnetic order in half, and typically differed by a factor of two in the rest."}, "notes": ["The remaining notes are on the crystal's structure and ground state.", "r²SCAN puts the magnetic metals Cr, Fe and Co too low in energy beside many of their compounds, so one that has been made can seem unstable, most of all where that element is among its competing phases.", "r²SCAN can give a metal moments that are too large, or that the real one lacks, and can choose the wrong order."], "caution": "The crystal's structure or ground state is in some doubt; see the notes after the results.", "structure": {"origin_choice": 2, "cell": {"a": 3.863, "c": 7.421}, "sites": [["Gd", "2c", 0.25, 0.25, 0.3432], ["Fe", "2a", 0.75, 0.25, 0], ["Si", "2c", 0.25, 0.25, 0.8016]], "relaxed_in": "r²SCAN", "starting_structure": "a calculated one from the Open Quantum Materials Database"}, "values": {"log_moment_slope_with_log_volume": 0.26, "hydrostatic_bulk_modulus_GPa": 86.4}, "ground_state": {"method": "r²SCAN", "program": "dft", "energy_above_hull_meV_per_atom": 44, "magnetic_order": "ferrimagnetic"}, "notes_on_the_results": {"notes": ["With 2% less and more volume (steps of 0.02 in ln V), and the shape and atoms relaxed, in the same magnetic order, the pressure changes by +1.83 and −1.63 GPa, which is a bulk modulus of 86.4 GPa. Each 1% of volume changes a by 0.30% and c by 0.40%.", "The integral of the spin density's size, which is 3.55 μB per atom, changes by −0.51% when squeezed and by +0.54% when stretched, so d ln m/d ln V is 0.26. The net moment changes by +0.032 and −0.042 μB per formula unit.", "The remaining notes are on the crystal's structure and ground state.", "Against the structure on which the magnetic orders were first compared, the lowest one's relaxation strains the crystal by up to 3.0% and shifts atoms by up to 0.05 Å."]}, "run_times": {"this_property": ["r²SCAN relaxation in a fixed cell, 5 runs (6 atoms, 810 k-points, spin-polarised): from 10 s (1 step) to 20 s (4 steps) on 16 vCPUs (AMD EPYC), summing to 75 s."]}}